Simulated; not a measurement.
{"material": "amorphous SiO₂/largely crystalline HfO₂ with an oxide layer of 50% Lu and 50% Ti", "family": "dipole layers between amorphous silica and largely crystalline hafnia", "design": {"dopant": "Lu", "codopant": "Ti", "share": 50}, "added_cations_1e14_per_cm2": {"Lu": 3.63, "Ti": 3.63}, "method": "Learned potentials made this structure. NEP89 quenched the two films, and PET-MAD relaxed them, and then, with every mass set to 25 u, melted the middle of the stack at 5000 K, held it at 3200 K for 4.5 ps, cooled it to 1400 K in 9 ps and then to 100 K, and relaxed it. r²SCAN at 500 eV (PAW, Γ point, dipole correction) then relaxed it for up to 12 steps, towards 0.12 eV/Å. Atoms tagged 0 stayed where the potentials put them, and those tagged 2 moved as one body. The undoped stacks' and crystalline oxides' values were calculated beforehand in the DFT code, with the same PAW files. A threshold shift is the vacuum step of a blank, which is the same stack with a layer of HfO₂, less this stack's.", "check_against_measurements": "This method missed its check: for six elements, differences between mean shifts were 0.32 V off, where 0.25 was allowed and predicting no change gives 0.44. That supports a large change's direction, and not its size. The other quantities are unchecked. No measured shift was compared for Lu. Measured with Ti alone, in other stacks: about +0.25 V for 1 nm of its oxide (Maeng et al., Applied Physics Letters 96, 082905, 2010).", "limits": "There is no silicon channel, gate metal or fixed charge, and the layer was put at the interface by hand. The potentials have no explicit long-range electrostatics. PET-MAD's energies favour large dipoles more than r²SCAN's do, so it probably exaggerates differences between layers. The slab's free faces can set its gap. The melt's height is fixed by an assumed volume for each oxide, which the added thickness mostly repeats.", "note": "This is one small glass. Its step scatters from glass to glass by 0.6 to 1.2 V, depending on the layer, so only the mean of many is a prediction. A state's shares are as the DFT code divides it among the atoms, and another division would give other shares.", "zero_of_the_shifts": "The blank only adds HfO₂ to HfO₂, which should shift nothing, yet its vacuum step lies 0.26 ± 0.05 V from that of the stack with no layer, for an unknown cause. So the zero of these shifts is unsure by about that much, and those from the blank were mostly more negative than the measured ones. This layer's mean shift is negative from the blank and positive from the stack with no layer, so the calculation doesn't show which way it moves a threshold.", "threshold_shift_of_all_cells_V": {"mean": -0.128, "standard_error": 0.069, "cells": 127, "mean_from_the_stack_with_no_layer": 0.135}, "r2SCAN": {"vacuum_step_hafnia_less_silica_eV": -2.372, "slab_gap_eV": 2.648, "highest_filled_state_shares": {"O": 0.92, "Si": 0.04, "Hf": 0.0, "Lu": 0.04, "Ti": 0.0}, "lowest_empty_state_shares": {"O": 0.21, "Si": 0.01, "Hf": 0.02, "Lu": 0.01, "Ti": 0.76}, "threshold_shift_V": 0.746, "largest_force_left_eV_per_angstrom": 0.092, "dopants": {"Lu": {"effective_coordination_number": 5.29, "oxygen_bond_angstrom": 2.212, "share_of_its_oxygens_on_Si": 0.5, "share_of_its_oxygens_on_Hf": 0.45}, "Ti": {"effective_coordination_number": 4.62, "oxygen_bond_angstrom": 1.884, "share_of_its_oxygens_on_Si": 0.29, "share_of_its_oxygens_on_Hf": 0.65}}, "Si_O_Si_bridges": 40, "oxygens_on_one_Si": 16, "O_O_bonds": 0}, "structure_from_the_learned_potentials": {"cell_angstrom": [10.5, 10.5, 29.0], "elements": "O Si O O O O O O O O O O O Si Si Si O O Si Si O O O O Si Si O Si Si O Si O Si O O O O Si O Si Si O O O Si O O O O O Si O O O O O O O Si O Si O Si O O Si Si Si Si O O O O Hf O O O Hf O O O Hf O O Hf O O Hf Hf O O Hf O O O O Hf O O O O Hf Hf O Hf O Hf Hf O Hf O O O Hf O O Hf O O Hf O O O Hf Hf O Hf O O O O Hf Hf O O Hf O O O O O Hf O O O Lu O O O Ti Ti O Lu Lu O O O Ti O O O O Ti O Lu O", "tags": "1001100011101111001100100000111001101100011111010110100111100001110011001211212221112211222111111221212222212112122211212211211122122112211122211111111111111111111111", "positions_angstrom": [[9.342, 9.139, 12.615], [8.002, 7.991, 6.042], [7.133, 3.147, 7.413], [7.776, 6.65, 9.525], [4.821, 4.481, 13.926], [8.863, 3.274, 5.506], [6.727, 7.056, 5.656], [1.797, 2.548, 8.492], [0.157, 6.985, 11.688], [5.819, 2.777, 11.928], [2.416, 5.75, 10.875], [3.029, 1.208, 6.578], [1.143, 9.292, 11.383], [2.003, 0.443, 16.658], [9.852, 3.344, 11.959], [6.073, 8.294, 14.963], [7.755, 9.486, 5.381], [6.931, 1.698, 5.156], [5.569, 3.104, 13.48], [5.321, 9.058, 12.236], [6.109, 5.636, 7.788], [7.339, 0.576, 7.517], [10.44, 2.906, 10.506], [2.779, 5.827, 8.394], [5.842, 5.8, 6.201], [6.678, 1.872, 8.284], [9.803, 2.257, 7.961], [6.895, 0.259, 5.958], [4.002, 9.407, 9.705], [2.129, 6.083, 13.371], [1.246, 5.847, 11.996], [10.271, 7.116, 8.173], [10.006, 3.238, 6.643], [1.827, 1.207, 12.246], [4.914, 1.893, 14.314], [5.298, 10.439, 5.96], [6.423, 4.421, 10.009], [6.97, 3.208, 10.865], [10.113, 4.796, 7.088], [2.876, 5.554, 6.794], [8.895, 7.682, 8.832], [7.145, 1.968, 9.824], [8.314, 3.723, 11.572], [5.402, 9.197, 10.594], [10.222, 8.54, 11.431], [9.66, 2.486, 13.331], [8.03, 8.326, 7.627], [4.95, 6.42, 9.931], [1.516, 6.285, 6.209], [4.56, 10.314, 12.768], [1.677, 0.255, 10.966], [4.183, 9.732, 8.126], [3.398, 1.07, 16.199], [0.881, 2.665, 5.993], [4.234, 6.1, 6.071], [9.382, 8.626, 10.034], [8.92, 9.64, 18.058], [3.157, 0.123, 10.309], [3.331, 6.496, 9.754], [3.01, 3.944, 6.601], [10.464, 6.344, 6.75], [6.355, 4.455, 5.386], [4.367, 0.51, 7.164], [0.359, 4.554, 12.341], [0.631, 0.628, 9.759], [6.36, 5.862, 9.342], [2.219, 2.569, 6.912], [7.271, 3.165, 5.8], [0.384, 2.104, 9.186], [3.073, 8.082, 9.761], [9.401, 7.14, 5.743], [5.075, 1.674, 8.066], [7.415, 7.034, 20.086], [9.118, 10.113, 23.416], [0.362, 9.922, 19.999], [0.409, 7.189, 20.204], [5.618, 8.649, 22.022], [9.326, 6.025, 19.705], [2.118, 0.872, 21.836], [2.119, 3.398, 22.024], [7.368, 0.906, 23.791], [5.552, 0.541, 19.67], [2.553, 6.633, 18.015], [7.02, 3.533, 14.148], [7.367, 7.531, 22.312], [3.866, 6.157, 23.783], [6.571, 8.796, 13.414], [8.675, 2.652, 15.088], [2.118, 10.114, 23.417], [3.869, 8.965, 23.843], [9.116, 0.867, 21.833], [4.157, 3.37, 18.521], [5.818, 9.823, 17.94], [0.503, 4.786, 19.468], [8.89, 6.933, 17.923], [10.143, 3.03, 16.337], [6.088, 4.897, 15.495], [3.868, 0.907, 23.787], [2.118, 8.647, 22.025], [7.263, 9.808, 20.005], [5.619, 6.123, 21.831], [2.081, 5.97, 19.814], [3.868, 2.282, 22.316], [9.118, 3.392, 22.027], [5.618, 4.866, 23.412], [7.365, 3.717, 23.842], [3.866, 7.533, 22.314], [0.114, 3.078, 18.284], [7.367, 8.965, 23.839], [7.377, 8.516, 18.348], [5.546, 1.864, 18.079], [0.369, 3.714, 23.842], [7.115, 3.262, 16.607], [5.619, 10.116, 23.416], [9.12, 8.644, 22.024], [0.365, 6.155, 23.792], [9.083, 0.318, 19.67], [3.883, 7.348, 20.151], [9.121, 6.116, 21.831], [1.903, 0.523, 19.826], [2.112, 6.121, 21.833], [3.868, 3.716, 23.842], [2.198, 3.758, 17.839], [2.392, 5.346, 16.566], [0.367, 7.527, 22.317], [3.682, 10.042, 19.453], [5.494, 6.072, 19.735], [5.385, 6.818, 14.91], [0.368, 8.964, 23.844], [7.367, 6.158, 23.784], [10.223, 8.109, 15.316], [2.118, 4.865, 23.415], [7.367, 2.279, 22.317], [3.776, 4.809, 19.866], [0.412, 5.638, 16.304], [0.368, 2.279, 22.316], [5.618, 3.399, 22.022], [8.062, 5.609, 15.477], [6.031, 4.288, 18.952], [1.356, 1.228, 17.909], [5.62, 0.873, 21.835], [9.118, 4.864, 23.416], [0.366, 0.904, 23.788], [8.938, 1.8, 18.3], [7.459, 8.333, 15.838], [5.67, 0.843, 16.107], [4.983, 9.327, 15.532], [2.17, 9.344, 17.109], [2.465, 8.82, 13.906], [7.426, 3.008, 18.477], [1.505, 8.609, 15.43], [4.485, 7.661, 12.467], [8.731, 9.539, 14.482], [3.991, 8.47, 17.989], [7.849, 0.845, 15.234], [3.841, 2.038, 20.087], [4.385, 4.584, 16.688], [9.374, 6.574, 16.181], [0.44, 2.073, 20.141], [7.19, 1.967, 20.13], [5.699, 7.132, 18.055], [2.801, 7.171, 15.663], [3.473, 7.171, 13.848], [8.738, 4.254, 18.822], [3.057, 0.643, 13.815], [1.152, 0.09, 15.296]]}, "structure_after_r2SCAN": {"cell_angstrom": [10.5, 10.5, 29.0], "elements": "O Si O O O O O O O O O O O Si Si Si O O Si Si O O O O Si Si O Si Si O Si O Si O O O O Si O Si Si O O O Si O O O O O Si O O O O O O O Si O Si O Si O O Si Si Si Si O O O O Hf O O O Hf O O O Hf O O Hf O O Hf Hf O O Hf O O O O Hf O O O O Hf Hf O Hf O Hf Hf O Hf O O O Hf O O Hf O O Hf O O O Hf Hf O Hf O O O O Hf Hf O O Hf O O O O O Hf O O O Lu O O O Ti Ti O Lu Lu O O O Ti O O O O Ti O Lu O", "tags": "1001100011101111001100100000111001101100011111010110100111100001110011001211212221112211222111111221212222212112122211212211211122122112211122211111111111111111111111", "positions_angstrom": [[9.302, 9.259, 12.573], [8.002, 7.991, 6.042], [7.133, 3.147, 7.413], [7.761, 6.671, 9.532], [4.732, 4.66, 13.788], [8.863, 3.274, 5.506], [6.727, 7.056, 5.656], [1.797, 2.548, 8.492], [0.077, 7.018, 11.778], [5.841, 2.832, 11.906], [2.381, 5.833, 10.938], [3.029, 1.208, 6.578], [1.126, 9.276, 11.358], [1.767, 0.805, 16.599], [9.863, 3.375, 11.943], [5.814, 8.53, 14.919], [7.755, 9.486, 5.381], [6.931, 1.698, 5.156], [5.518, 3.284, 13.402], [5.197, 9.221, 12.186], [6.109, 5.636, 7.788], [7.339, 0.576, 7.517], [10.482, 2.94, 10.508], [2.779, 5.827, 8.394], [5.842, 5.8, 6.201], [6.678, 1.872, 8.284], [9.803, 2.257, 7.961], [6.895, 0.259, 5.958], [3.947, 9.414, 9.679], [2.022, 6.215, 13.482], [1.209, 5.908, 12.058], [10.271, 7.116, 8.173], [10.006, 3.238, 6.643], [1.752, 1.227, 12.208], [4.828, 2.116, 14.274], [5.298, 10.439, 5.96], [6.424, 4.44, 9.985], [6.99, 3.241, 10.832], [10.113, 4.796, 7.088], [2.876, 5.554, 6.794], [8.895, 7.682, 8.832], [7.158, 1.98, 9.82], [8.338, 3.765, 11.524], [5.351, 9.226, 10.559], [10.184, 8.571, 11.433], [9.58, 2.539, 13.327], [8.03, 8.326, 7.627], [4.927, 6.421, 9.957], [1.516, 6.285, 6.209], [4.534, 10.562, 12.628], [1.625, 0.251, 10.941], [4.183, 9.732, 8.126], [3.175, 1.426, 16.169], [0.881, 2.665, 5.993], [4.234, 6.1, 6.071], [9.367, 8.635, 10.031], [8.509, 9.92, 18.006], [3.092, 0.131, 10.265], [3.307, 6.503, 9.763], [3.01, 3.944, 6.601], [10.464, 6.344, 6.75], [6.355, 4.455, 5.386], [4.367, 0.51, 7.164], [0.378, 4.567, 12.377], [0.568, 0.631, 9.751], [6.342, 5.888, 9.337], [2.219, 2.569, 6.912], [7.271, 3.165, 5.8], [0.381, 2.117, 9.18], [3.037, 8.085, 9.731], [9.401, 7.14, 5.743], [5.075, 1.674, 8.066], [7.022, 7.269, 20.043], [8.716, 10.329, 23.351], [-0.023, 10.164, 19.897], [0.027, 7.388, 20.144], [5.215, 8.866, 21.958], [8.932, 6.268, 19.654], [1.716, 1.089, 21.771], [1.716, 3.614, 21.96], [6.966, 1.123, 23.727], [5.158, 0.781, 19.618], [2.111, 6.891, 17.994], [6.942, 3.778, 14.087], [6.965, 7.747, 22.248], [3.464, 6.374, 23.719], [6.43, 8.909, 13.367], [8.49, 2.807, 14.998], [1.716, 10.331, 23.353], [3.467, 9.181, 23.779], [8.714, 1.083, 21.768], [3.787, 3.62, 18.421], [5.388, 10.054, 17.882], [0.057, 4.968, 19.53], [8.536, 7.224, 17.902], [9.858, 3.329, 16.296], [5.796, 5.09, 15.443], [3.466, 1.123, 23.723], [1.716, 8.864, 21.96], [6.861, 10.05, 19.955], [5.216, 6.34, 21.766], [1.683, 6.093, 19.744], [3.465, 2.498, 22.252], [8.715, 3.609, 21.963], [5.216, 5.083, 23.348], [6.962, 3.933, 23.778], [3.464, 7.75, 22.25], [-0.258, 3.349, 18.248], [6.964, 9.181, 23.774], [6.986, 8.772, 18.294], [5.209, 2.119, 18.05], [-0.033, 3.93, 23.778], [6.758, 3.427, 16.522], [5.216, 10.332, 23.351], [8.717, 8.86, 21.96], [-0.037, 6.371, 23.728], [8.692, 0.583, 19.607], [3.492, 7.552, 20.101], [8.719, 6.333, 21.767], [1.518, 0.762, 19.757], [1.71, 6.338, 21.769], [3.466, 3.933, 23.777], [1.806, 4.15, 17.842], [2.021, 5.658, 16.471], [-0.035, 7.744, 22.253], [3.308, 10.269, 19.51], [5.126, 6.296, 19.676], [5.067, 7.076, 14.92], [-0.034, 9.18, 23.779], [6.965, 6.374, 23.719], [9.925, 8.443, 15.325], [1.715, 5.082, 23.351], [6.964, 2.496, 22.253], [3.428, 5.024, 19.807], [0.043, 5.952, 16.254], [-0.034, 2.495, 22.252], [5.215, 3.615, 21.957], [7.68, 5.939, 15.494], [5.655, 4.539, 18.846], [1.089, 1.577, 17.849], [5.218, 1.089, 21.771], [8.716, 5.081, 23.351], [-0.037, 1.121, 23.723], [8.577, 2.057, 18.218], [7.155, 8.601, 15.846], [5.479, 1.105, 16.096], [4.744, 9.663, 15.299], [1.901, 9.717, 17.084], [2.223, 9.105, 13.889], [7.057, 3.245, 18.4], [1.206, 8.977, 15.403], [4.238, 7.926, 12.504], [8.43, 9.73, 14.325], [3.548, 8.659, 18.085], [7.627, 1.039, 15.162], [3.455, 2.29, 20.008], [4.007, 4.836, 16.577], [9.014, 6.904, 16.159], [0.025, 2.283, 20.083], [6.834, 2.206, 20.074], [5.304, 7.378, 18.02], [2.488, 7.544, 15.717], [3.239, 7.483, 13.912], [8.344, 4.527, 18.707], [3.031, 0.797, 13.777], [0.931, 0.426, 15.241]]}, "run_times": ["melt and quench of 2 cells with the learned potential PET-MAD, 64 runs (166 atoms): 2,174 to 5,168 s each on 4 vCPUs (AMD EPYC, Intel Xeon).", "r²SCAN relaxation, 128 runs (166 atoms): 127 to 1,199 s each on 16 vCPUs (AMD EPYC, Intel Xeon).", "HSE06 single point, 3 runs (166 atoms): 508 to 997 s each on 16 vCPUs (AMD EPYC, Intel Xeon)."]}